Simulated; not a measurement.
{"formula": "Li3Mg2NbO6", "space_group": "Fddd", "property": "effective masses", "method": {"name": "r²SCAN without spin–orbit coupling or phonons, as the bare bands' conductivity masses, averaged over each edge's carriers at 300 K", "program": "The DFT code and BoltzTraP2 26.3.1", "known_error": "In our tests against HSE06 with spin–orbit coupling, r²SCAN's mean masses were 8% off for the electrons of 12 semiconductors and 13% off for the holes of nine, which were mostly too light."}, "notes": ["A carrier's mass is the harmonic mean over directions.", "The distance to the next band is the least at one k-point, among the states within 0.1 eV of the edge.", "Coordinates of k are in the reciprocal axes of the conventional cell.", "The remaining notes are on the crystal's structure and ground state.", "In a wide-gap oxide of Ti, V, Nb, Ta, Mo or W, the gap in r²SCAN is typically 0 to 15% below the measured edge of absorption, by our tests."], "values": {"electron_mass_mₑ": 1.8, "electron_masses_by_direction_mₑ": {"along a": 1.2, "along c": 1.7, "along b": 3.9}, "electron_density_of_states_mass_mₑ": 2.1, "effective_density_of_conduction_states_at_300_K_per_cm3": 7.8e+19, "conduction_bottom_at": "Γ", "distance_to_the_next_conduction_band_eV": 0.02, "hole_mass_mₑ": 1.9, "hole_masses_by_direction_mₑ": {"along c": 1.3, "along a": 1.4, "along b": 9.8}, "hole_density_of_states_mass_mₑ": 7.1, "effective_density_of_valence_states_at_300_K_per_cm3": 4.8e+20, "valence_top_at": "zone-boundary point k = (0, 0, 1)", "distance_to_the_next_valence_band_eV": 0.0}, "structure": {"origin_choice": 2, "cell": {"a": 5.792, "b": 8.802, "c": 17.392}, "sites": [["Li", "8a", 0.125, 0.125, 0.125], ["Li", "16g", 0.125, 0.125, 0.457], ["Mg", "16g", 0.125, 0.125, 0.2893], ["Nb", "8b", 0.125, 0.125, 0.625], ["O", "16f", 0.125, 0.3983, 0.125], ["O", "32h", 0.119, 0.3617, 0.9558]], "relaxed_in": "r²SCAN", "starting_structure": "a calculated one from the Open Quantum Materials Database"}, "ground_state": {"method": "r²SCAN", "program": "dft", "energy_above_hull_meV_per_atom": 0, "magnetic_order": "none"}, "notes_on_the_results": {"notes": ["Two bands meet at the valence top, to within 5 meV."]}, "run_times": {"this_property": ["r²SCAN single point with band energies, 5 runs (24 atoms, 48 k-points): from 7 s (bands at 54 k-points) to 26 s (bands at 252 k-points) on 16 vCPUs (Intel Xeon), summing to 1.7 min.", "r²SCAN single point with band energies (24 atoms, 48 k-points, bands at 31 k-points): 16 s on 4 vCPUs (Intel Xeon).", "BoltzTraP2, band interpolation and Boltzmann transport (24 atoms, 13 bands, 573 irreducible k-points): 33 s on 4 vCPUs (AMD EPYC).", "Together these used 30 vCPU-minutes."]}}